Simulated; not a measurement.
{"formula": "Mg2Pt3Si5", "space_group": "Cmc2_1", "property": "electric field gradients and quadrupole couplings", "method": {"name": "r²SCAN", "program": "dft", "known_error": "These runs use's own PAW data, which differ from the ground state's."}, "notes": ["The gradients are for atoms at rest. Vzz is the tensor's principal value of largest size. A coupling is the size of eQVzz/h, for the isotope's tabulated quadrupole moment Q (Stone, IAEA, INDC(NDS)-0833, 2021). A site's number counts its element's sites in the structure's order.", "Spin–orbit coupling is left out, which can move the gradients at and beside Pt. In our tests it moved some heavy elements' by next to nothing, and Bi's in Bi₂Se₃ by over half."], "caution": "Some of these results are doubtful; see the notes after them.", "structure": {"cell": {"a": 3.937, "b": 23.269, "c": 6.855}, "sites": [["Mg", "4a", 0, 0.0218, 0], ["Mg", "4a", 0, 0.3258, 0.0586], ["Pt", "4a", 0, 0.1089, 0.7526], ["Pt", "4a", 0, 0.2746, 0.5604], ["Pt", "4a", 0, 0.446, 0.7876], ["Si", "4a", 0, 0.1044, 0.3907], ["Si", "4a", 0, 0.2076, 0.2732], ["Si", "4a", 0, 0.2082, 0.8497], ["Si", "4a", 0, 0.3824, 0.4871], ["Si", "4a", 0, 0.4532, 0.161]], "relaxed_in": "r²SCAN", "starting_structure": "a calculated one from the Alexandria database"}, "values": {"sites": {"Mg1": {"Vzz_1e21_V_per_m2": -0.61, "asymmetry": 0.61, "isotope": "25Mg", "quadrupole_coupling_size_MHz": 2.94, "highest_NQR_line_MHz": 0.829}, "Mg2": {"Vzz_1e21_V_per_m2": 1.53, "asymmetry": 0.52, "isotope": "25Mg", "quadrupole_coupling_size_MHz": 7.38, "highest_NQR_line_MHz": 2.11}, "Pt1": {"Vzz_1e21_V_per_m2": -2.45, "asymmetry": 0.09, "Vzz_axis": "along a"}, "Pt2": {"Vzz_1e21_V_per_m2": 5.64, "asymmetry": 0.55, "Vzz_axis": "along b"}, "Pt3": {"Vzz_1e21_V_per_m2": -6.69, "asymmetry": 0.34, "Vzz_axis": "at 62° to its shortest bond (to Si)"}, "Si1": {"Vzz_1e21_V_per_m2": 3.39, "asymmetry": 0.16}, "Si2": {"Vzz_1e21_V_per_m2": 2.09, "asymmetry": 0.18}, "Si3": {"Vzz_1e21_V_per_m2": -1.71, "asymmetry": 0.87}, "Si4": {"Vzz_1e21_V_per_m2": 1.31, "asymmetry": 0.3}, "Si5": {"Vzz_1e21_V_per_m2": 1.09, "asymmetry": 0.68}}}, "ground_state": {"method": "r²SCAN", "program": "dft", "energy_above_hull_meV_per_atom": 112, "magnetic_order": "none"}, "notes_on_the_results": {"notes": ["At Pt1, a coarser mesh of k-points changes the gradient by 7%.", "At Pt2, a coarser mesh of k-points changes the gradient by 8%.", "By Löwdin's projections in the DFT code, Pt1's d orbitals hold 9.00 electrons, and dxy + dx²−y² − (dxz + dyz)/2 − dz² is −0.01, with z along the axis of Vzz; Pt2's d orbitals hold 8.91 electrons, and dxy + dx²−y² − (dxz + dyz)/2 − dz² is −0.03, with z along the axis of Vzz; Pt3's d orbitals hold 9.04 electrons, and dxy + dx²−y² − (dxz + dyz)/2 − dz² is −0.01, with z along the axis of Vzz. These counts move charge from anions to cations, so they compare only between sites with like neighbours, and to about 0.03 electron. A positive imbalance makes Vzz more positive, but uneven p orbitals, which aren't counted, often outweigh it.", "The gradient at Pt1, Pt2 and Pt3 is what is left of large parts that cancel.", "At Mg1, Mg2, Si1, Si2, Si3, Si4 and Si5, a coarser mesh of k-points may change the gradient by up to a quarter, or by 0.04 × 10²¹ V/m² where it is small.", "We haven't compared a gradient at Pt1, Pt2 and Pt3 with measurement, so the known error doesn't cover it.", "Where the asymmetry is near 1, Vzz's sign and axis say little."]}, "run_times": {"this_property": ["r²SCAN single point with electric field gradients (20 atoms, 864 k-points): 89 s on 4 vCPUs (AMD EPYC).", "r²SCAN single point with electric field gradients on a coarser k-mesh as a check (20 atoms, 360 k-points): 1.9 min on 4 vCPUs (Intel Xeon).", "r²SCAN single point (20 atoms, 360 k-points): 44 s on 16 vCPUs (Intel Xeon).", "Together these used 25 vCPU-minutes."]}}